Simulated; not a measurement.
{"formula": "VCr2AlB4", "space_group": "Pmmm", "property": "relaxed structure and formation energy", "method": {"name": "r²SCAN", "program": "dft", "known_error": "On magnetic metals in our tests, it missed measured formation enthalpies by 0.08 eV per atom and volumes by 2% on average. Its competing phases and elements may have used any of our builds. Put on one zero, their energies agreed within 0.13 meV per atom in nine of ten, but about one magnetic run in fifty ended in another state."}, "notes": ["A learned potential took the relaxation's first steps, and DFT finished it. No distortion of lower symmetry was looked for, except any that an order of spins or orbitals brings, so the crystal may be unstable against one.", "The hull is built from a list of measured and predicted phases of these elements, in the same method. Most of those were relaxed by a learned potential and then loosely by DFT, which in a few left the potential's cell as it was.", "In our tests the cohesive energies of 22 transition metals missed by 0.4 eV per atom on average, and a compound carries its elements' errors in proportion.", "The states at the Fermi level are averaged over about 0.1 eV.", "A label such as B1 counts that element's sites, in the structure's order.", "Our list of phases has no other structure of this formula, so none was compared.", "r²SCAN puts the magnetic metals Cr, Fe and Co too low in energy beside many of their compounds, so one that has been made can seem unstable, most of all where that element is among its competing phases. In our tests, the formation energies of CoSb, Co₂P, Zr₂Co, HfCo₂, FeGe, FeSi and Cr₃Si lay about 0.1 to 0.2 eV per atom above measured ones, but those of Pt's alloys with Cr or Fe (CrPt₃, FePt, FePt₃ and Fe₃Pt) lay about as far below.", "r²SCAN can give a metal moments that are too large, or that the real one lacks, and can choose the wrong order."], "values": {"formation_energy_eV_per_atom": -0.561, "energy_above_hull_meV_per_atom": 0, "cohesive_energy_eV_per_atom": 5.56, "band_gap_eV": 0.0, "states_at_fermi_level_per_eV_per_atom": 0.42, "unenhanced_sommerfeld_coefficient_mJ_per_K2_per_mol_of_atoms": 0.99, "density_g_per_cm3": 5.29, "volume_Å3_per_atom": 8.84, "magnetic_order": "antiferromagnetic", "kind_of_order_is_decided_in_this_method": true, "net_moment_μB_per_formula_unit": 0.0, "dimensions_of_bonding": 3, "is_polar": false, "nearest_neighbours_Å": {"B–B": 1.73, "Cr–B": 2.16, "Al–B": 2.25, "V–B": 2.27}, "neighbours": {"V": "12 B (8 at 2.27 and 4 at 2.33 Å), 4 Cr at 2.84 Å and 4 V (2 at 2.94 and 2 at 2.97 Å)", "Cr": "6 B (2 at 2.16 and 4 at 2.19 Å), 4 Al at 2.64 Å, 2 V at 2.84 Å and 4 Cr (2 at 2.94 and 2 at 2.97 Å)", "Al": "2 B at 2.25 Å (180° apart) and 8 Cr at 2.64 Å", "B1": "2 B at 1.73 Å (116° apart), 4 Cr at 2.19 Å, 1 Al at 2.25 Å and 2 V at 2.33 Å", "B2": "3 B (2 at 1.73 and 1 at 1.75 Å), 2 Cr at 2.16 Å and 4 V at 2.27 Å"}, "shortest_distances_of_other_pairs_Å": {"Al–Al": 2.94}, "lowest_mixture_of_other_formulas": [{"formula": "Cr2AlB2", "space_group": "Cmmm", "share_of_atoms": 0.625, "formation_energy_eV_per_atom": -0.391, "structure_is_from": "the Materials Project"}, {"formula": "VB2", "space_group": "P6/mmm", "share_of_atoms": 0.375, "formation_energy_eV_per_atom": -0.774, "structure_is_from": "the Materials Project"}], "energy_above_that_mixture_meV_per_atom": -26}, "structure": {"cell": {"a": 2.944, "b": 2.972, "c": 8.084}, "sites": [["V", "1a", 0, 0, 0], ["Cr", "2s", 0.5, 0, 0.301], ["Al", "1g", 0, 0.5, 0.5], ["B", "2r", 0, 0.5, 0.2213], ["B", "2t", 0.5, 0.5, 0.108]], "relaxed_in": "r²SCAN", "before_relaxation": {"source": "a calculated one, made by putting other elements into a structure from the Materials Project or the Crystallography Open Database and relaxing it with the learned potential PET-OMat", "space_group": "Pmmm", "cell": {"a": 2.956, "b": 2.975, "c": 8.023}, "sites": [["V", "1a", 0, 0, 0], ["Cr", "2s", 0.5, 0, 0.3027], ["Al", "1g", 0, 0.5, 0.5], ["B", "2r", 0, 0.5, 0.2246], ["B", "2t", 0.5, 0.5, 0.1099]]}}, "notes_on_the_results": {"notes": ["The formation energy is relative to bcc V, antiferromagnetic bcc Cr, fcc Al and α-rhombohedral B."]}, "run_times": {"relaxation_and_ground_state": ["The learned potential PET-OMat, first guess at the structure, which DFT may not use (8 atoms): 9 s on 4 vCPUs (AMD EPYC).", "r²SCAN single point, 25 runs: from 5 s (8 atoms, 432 k-points, light settings) to 87 s (16 atoms, 675 k-points, spin-polarised) on 4 vCPUs, summing to 9.1 min.", "r²SCAN relaxation, 4 runs (spin-polarised): from 35 s (8 atoms, 560 k-points, 7 steps) to 1.7 min (16 atoms, 300 k-points, 7 steps) on 4 vCPUs (Intel Xeon), summing to 4.4 min.", "r²SCAN single point, 7 runs (spin-polarised, light settings): from 22 s to 94 s (both of those: 16 atoms, 216 k-points) on 4 vCPUs, summing to 5.9 min.", "r²SCAN single point with band energies (16 atoms, 600 k-points, bands at 274 k-points, spin-polarised): 4 s on one H100 GPU.", "Together these used 78 vCPU-minutes and 4 s of an H100."]}}